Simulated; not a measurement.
{"formula": "BaPtSn4", "space_group": "Cmcm", "property": "plasma frequency and Fermi velocity", "method": {"name": "r²SCAN", "program": "The DFT code and BoltzTraP2 26.3.1", "known_error": "In our tests on 28 metals, its plasma frequencies missed the measured ones by 13% in the median and were mostly too high, most of all in the magnets Fe and FeSn, at 1.7 and 2.6 times the measured."}, "notes": ["BoltzTraP2 interpolated the bands from 808 irreducible k-points. The sums over the Fermi surface are at 300 K, without spin–orbit coupling. The plasma frequency is Drude's, unscreened. All electrons are taken to have one mean free path λ, which isn't calculated. Correlations that make electrons heavier are left out.", "The remaining notes are on the crystal's structure and ground state.", "r²SCAN puts grey tin, the reference for Sn, about 0.1 eV per atom too far below white tin, the metal (against the real difference in Mehl et al., arXiv:2010.07168). So a metal's formation energy can be about 0.1 eV too high for each Sn atom, as our fit to measured intermetallics also finds, with a wide scatter. That changes its energy above the hull only where elemental Sn is a competing phase."], "values": {"plasma_frequency_eV": 4.3, "rms_fermi_velocity_1e5_m_per_s": 6.18, "resistivity_times_mean_free_path_1e-16_ohm_m2": 17.8, "lowest_plasma_frequency_eV": 4.1, "highest_plasma_frequency_eV": 4.4, "resistivity_times_mean_free_path_along_best_axis_1e-16_ohm_m2": 17.0, "resistivity_times_mean_free_path_along_worst_axis_1e-16_ohm_m2": 19.1}, "structure": {"cell": {"a": 4.643, "b": 18.679, "c": 7.409}, "sites": [["Ba", "4c", 0, 0.383, 0.25], ["Pt", "4c", 0, 0.7113, 0.25], ["Sn", "4a", 0, 0, 0], ["Sn", "4c", 0, 0.5677, 0.25], ["Sn", "8f", 0, 0.1906, 0.0411]], "relaxed_in": "r²SCAN", "starting_structure": "a calculated one from the Alexandria database"}, "ground_state": {"method": "r²SCAN", "program": "dft", "energy_above_hull_meV_per_atom": 92, "magnetic_order": "none"}, "notes_on_the_results": {"notes": ["The plasma frequency is 4.40 eV along a, 4.39 along c and 4.10 along b, with a root mean square of 4.30. On their own k-mesh, these sums have 0.50 states per eV and atom at the Fermi level.", "The resistivity times λ is 17.0 × 10⁻¹⁶ Ω m² along c, 17.3 along a and 19.1 along b, with a harmonic mean of 17.8."]}, "run_times": {"this_property": ["r²SCAN single point with band energies, 7 runs (12 atoms, 162 k-points): from 12 s (bands at 51 k-points) to 63 s (bands at 320 k-points) on 16 vCPUs (AMD EPYC), summing to 3.7 min.", "BoltzTraP2, band interpolation and Boltzmann transport, 4 runs (12 atoms, 8 bands): from 4 s (51 irreducible k-points) to 8 s (808 irreducible k-points) on 4 vCPUs (AMD EPYC), summing to 25 s.", "Together these used 61 vCPU-minutes."]}}